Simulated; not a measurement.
{"formula": "KS2O3", "space_group": "Cc", "property": "point defect", "of": {"defect": "S vacancy", "site": ["S", "4a", 0.3783, 0.1429, 0.8372]}, "method": {"name": "HSE06 supercell at one k-point, with the atoms held where r²SCAN left them after a search in PBEsol, and corrected for its size", "program": "VASP 6.6.1, with our DFT code for the band gap and the permittivities, and pydefect 0.10.1 for the correction", "known_error": "Seven anion vacancies' levels were 0.5 eV from measured ones on average."}, "notes": ["The remaining notes are on the crystal's structure and ground state.", "The gap in r²SCAN is typically 20 to 30% too narrow, by our tests."], "caution": "Some of these results are doubtful; see the notes after them.", "structure": {"cell": {"a": 22.225, "b": 8.005, "c": 10.137, "beta": 102.48}, "sites": [["K", "4a", 0, 0.0725, 0], ["K", "4a", 0.1551, 0.4118, 0.0613], ["K", "4a", 0.2053, 0.1151, 0.6763], ["K", "4a", 0.2918, 0.3453, 0.3906], ["S", "4a", 0.0099, 0.4468, 0.1759], ["S", "4a", 0.0319, 0.3104, 0.3458], ["S", "4a", 0.0551, 0.3165, 0.7326], ["S", "4a", 0.1188, 0.1941, 0.3451], ["S", "4a", 0.2727, 0.1699, 0.0069], ["S", "4a", 0.3639, 0.3707, 0.7187], ["S", "4a", 0.3688, 0.2108, 0.023], ["S", "4a", 0.3783, 0.1429, 0.8372], ["O", "4a", 0.0136, 0.1993, 0.6497], ["O", "4a", 0.0585, 0.3012, 0.877], ["O", "4a", 0.1153, 0.3315, 0.6979], ["O", "4a", 0.1162, 0.058, 0.4388], ["O", "4a", 0.1179, 0.1438, 0.2062], ["O", "4a", 0.1674, 0.3167, 0.3959], ["O", "4a", 0.2405, 0.299, 0.9168], ["O", "4a", 0.2595, 0.0012, 0.9537], ["O", "4a", 0.2656, 0.1891, 0.1463], ["O", "4a", 0.2972, 0.3908, 0.6711], ["O", "4a", 0.3917, 0.5041, 0.8089], ["O", "4a", 0.395, 0.3293, 0.6102]], "relaxed_in": "r²SCAN", "starting_structure": "a measured one from the Crystallography Open Database"}, "values": {"host_band_gap_eV": 5.11, "stable_charges": [0, -2], "further_charges_may_be_stable": true, "transition_levels": [{"charges": "0/-2", "above_valence_band_eV": 3.83, "below_conduction_band_eV": 1.29}]}, "ground_state": {"method": "r²SCAN", "program": "our DFT code", "energy_above_hull_meV_per_atom": 39, "magnetic_order": "none"}, "notes_on_the_results": {"notes": ["Charges from +2 to −2 were calculated, in a supercell of 96 atoms whose images lie 11.8 Å apart. There, at one mean-value k-point, away from Γ, VASP relaxed 18 defect structures with PBEsol, and then, with r²SCAN, the best at each charge that the defect held. A relaxation stops, often at its first step in the second functional, once it is predicted to gain under 4 meV more in the first or 8 meV in the second, and that gain is counted. One that runs out of steps may have up to 50 meV left. The size correction (after Kumagai and Oba) uses a static permittivity taken as 5.4 to 6.0 by axis. In our DFT code's perturbation theory with r²SCAN a polar vibration is too near zero in frequency to fix the permittivity, and that vibration is taken as real and very soft. Of three sites it is on the one that is lowest at a charge of 0, by 5.15 and 5.28 eV in PBEsol. Its other charges were started only there, and on another site its levels may differ. Of the eight sites that S has, only three were calculated.", "VASP then ran HSE06 on three of the defect's structures and on the perfect cell, with the atoms held. Those are the states that were stable in r²SCAN or might become so, and the hybrid hasn't tested any other charge. The valence-band top is the perfect cell's highest level, moved by r²SCAN's step from its k-point to the true top, and the gap of 5.1 eV is HSE06's by our DFT code.", "As the Fermi level rises through the gap, the defect's charge seems to go from 0 to −2. (0/−2) lies 3.83 eV above the valence-band top and 1.29 eV below the conduction-band bottom. It takes more than one electron at once, but there the charge −1 lies 0.07 eV higher, so near that a negative U isn't shown. No positive state was found to be stable in the gap.", "Counting from the valence-band top, the study from r²SCAN's energies, in the same gap, has (0/−1) at 3.64 eV; (−1/−2) at 3.79 eV.", "At a charge of 0, one S atom nearby moves 1.6 Å, into the empty site (so that the vacancy is then on that atom's site), and then has 2 S at 2.15 Å. At a charge of −2, one S atom nearby moves 2.3 Å, into the empty site (so that the vacancy is then on that atom's site), and then has 2 S at 2.12 Å.", "At a charge of 0 and −2 the vacancy has moved from the site that is named to a neighbouring one, which may be of another kind. Only the nearest neighbours are listed, so longer bonds may be left out.", "The study in r²SCAN has these doubts, which the hybrid hasn't tested. A separate search, for the crystal's doping limits, found this defect lower, with a formation energy at the valence-band top of 7.74 eV at a charge of −2, though perhaps on another site. So a stable charge or a level may be missing or wrong here.", "In the study in r²SCAN, the last electron at a charge of −2 is bound hardly more deeply, if at all, than one that traps itself in the perfect crystal, which gains 2.16 eV with its self-interaction avoided. So it may belong or pass to the host, and that charge may not be stable. HSE06 often makes so wide a gap too narrow, by a few tenths of an eV or, in the widest, by over 2 eV, so levels may lie further from one edge or both than is given, and one just inside the true gap may be missed."]}, "run_times": {"this_property": ["Our DFT code, r²SCAN single point (48 atoms, 15 k-points): 39 s on 4 vCPUs (Intel Xeon 6975P-C).", "Our DFT code, HSE06 single point with band energies (48 atoms, 9 k-points, bands at 2 k-points): 4.8 min on 32 vCPUs (Intel Xeon).", "Our DFT code, r²SCAN single point with band energies (48 atoms, 30 k-points, bands at 4 k-points): 99 s on 4 vCPUs (Intel Xeon Platinum 8259CL).", "Our DFT code, r²SCAN DFPT Γ-point phonons, permittivity and Born charges with their ground state (48 atoms, 15 k-points, further k-points of its own for the field's response): 10 s on one H100 GPU.", "pydefect, finite-size charge corrections, 16 runs: 2 to 3 s each on 4 vCPUs, summing to 37 s.", "Its runs, timed or not, include those on the perfect crystal, and the semilocal search for the defect's structures."]}}